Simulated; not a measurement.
{"formula": "Bi2Te3", "space_group": "R-3m", "property": "a dopant's or impurity's charge states, levels and formation energy", "of": {"defect": "I on Te's site", "site": ["Te", "3a", 0, 0, 0]}, "series": ["Guests on Te's site in Bi2Te3 (R-3m)", "I on Te's site in different crystals"], "results": {"r²SCAN+rVV10": {"method": {"name": "r²SCAN+rVV10 supercell at one k-point, searched from several starting structures in PBEsol, corrected for its size, and set against HSE06's band edges, with the energies of the states that are stable or nearly so from a larger supercell of 95 atoms at four k-points", "program": "VASP 6.6.1 for the supercells and the alignment of the band edges, and our DFT code for the host's permittivities, gap in HSE06 and competing phases, with our own scripts for the search, the relaxations and the size correction", "known_error": "As it's run here, 16 levels of single donors were 0.12 eV from measured ones on average, or 39% of their mean depth. It gave no value for 4 more, which may be the harder ones. For impurities of all sorts it missed our pass mark in Ge, since it lacked over a fifth of the levels and it often mistook the change from one guest to another: 29 levels were 24% of the gap off on average, and mostly too high. The tests of the method as it's run here weren't blind: the calculation, and our rules for which values count, were refined after results on those cases had been seen, though nothing was fitted to them. With earlier builds and no larger supercell, a blind test missed our pass mark on 20 donors, whose depths were 0.15 eV from measured ones on average (75% of the mean depth). Formation energies were checked only for 8 interstitial 3d metals in Si, and were 0.43 eV (16%) from measured ones on average, and mostly too low.", "formation_energies": "They are VASP's, all lowered by 0.02 eV, which is our DFT code's difference from it on single points at a charge of +1, each with its own elements. That is because VASP's PAW files here are lighter."}, "values": {"host_band_gap_in_HSE06_eV": 0.84, "stable_charges": [1, 0], "further_charges_may_be_stable": true, "transition_levels": [{"charges": "+1/0", "rests_on": "a hydrogen-like model with r²SCAN's band mass", "above_valence_band_eV": 0.84, "below_conduction_band_eV": 0.0, "kind": "shallow donor"}], "formation_energy_with_fermi_level_at_valence_band_top_eV": {"+1": 0.01, "0": 0.85}, "formation_energy_with_fermi_level_in_mid_gap_eV": 0.43, "growth_for_these_energies": {"favours_the_defect": "most", "chemical_potentials_from_elements_at_0_K_eV": {"I": -1.06, "Te": -0.45}, "in_equilibrium_with": ["I₂ gas at 1000 K and 1 bar", "solid Bi₈Te₇ from the Materials Project"]}}, "bader_charges": {"method": "Bader's partition of r²SCAN+rVV10's density in our DFT code, on VASP's structures and spins, in units of e. They are usually much smaller than formal charges.", "by_the_cell's_charge": {"+1": {"guest": -0.51, "atom_that_it_replaces": -0.66, "nearest_neighbours": [{"element": "Bi", "count": 6, "mean_charge": 0.76, "in_the_perfect_crystal": 0.74}]}}}, "second_code": {"method": "Our DFT code repeated the stable states in r²SCAN+rVV10 as single points on VASP's structures and spins, with its own PAW files and its own energies of the elements. It then searched each for a lower electronic state, with the spin free and the atoms held. The structures, the band edges, any change in a larger supercell and any hydrogen-like estimate are taken from the first calculation, so those aren't checked.", "formation_energy_from_the_elements_in_mid_gap": {"VASP_eV": -0.16, "dft_eV": -0.18, "difference_as_percent": -13.7}, "search_by_charge": {"+1": "It found no state more than 0.05 eV lower."}}}, "HSE06": {"method": {"name": "HSE06 supercell at one k-point, with the atoms relaxed from where r²SCAN+rVV10 left them after a search in PBEsol, and corrected for its size, with r²SCAN+rVV10's changes of energy in a larger supercell of 95 atoms at four k-points", "program": "Our DFT code, after the semilocal runs in VASP 6.6.1, with our own scripts for the search, the relaxations and the size correction", "known_error": "As it's run here, 19 levels of single donors were 0.10 eV from measured ones on average, or 32% of their mean depth. It gave no value for 1 more, which may be the harder ones. For impurities of all sorts it missed our pass mark in Ge, since it lacked over a fifth of the levels and it often mistook the change from one guest to another: 30 levels were 24% of the gap off on average, and mostly too high. The tests of the method as it's run here weren't blind: the calculation, and our rules for which values count, were refined after results on those cases had been seen, though nothing was fitted to them. With an earlier build of VASP, no larger supercell and the atoms held, a blind test missed our pass mark on 20 donors, whose depths were 0.13 eV from measured ones on average (59% of the mean depth)."}, "values": {"host_band_gap_eV": 0.86, "stable_charges": [1, 0], "further_charges_may_be_stable": true, "transition_levels": [{"charges": "+1/0", "rests_on": "a hydrogen-like model with r²SCAN's band mass", "above_valence_band_eV": 0.86, "below_conduction_band_eV": 0.0, "kind": "shallow donor"}]}}, "DD-RSH-CAM": {"method": {"name": "DD-RSH-CAM supercell at one k-point, with the atoms relaxed from where r²SCAN+rVV10 left them after a search in PBEsol, and corrected for its size, with r²SCAN+rVV10's changes of energy in a larger supercell of 95 atoms at four k-points", "program": "Our DFT code, after the semilocal runs in VASP 6.6.1, with our own scripts for the search, the relaxations and the size correction", "known_error": "As it's run here, 20 levels of single donors were 0.15 eV from measured ones on average, or 50% of their mean depth, and mostly too deep. For impurities of all sorts it missed our pass mark in Ge, since it lacked over a fifth of the levels and it often mistook the change from one guest to another: 30 levels were 23% of the gap off on average, and mostly too high. The tests of the method as it's run here weren't blind: the calculation, and our rules for which values count, were refined after results on those cases had been seen, though nothing was fitted to them. With an earlier build of VASP, no larger supercell and the atoms held, a blind test missed our pass mark on 17 donors, whose depths were 0.19 eV from measured ones on average (79% of the mean depth)."}, "values": {"host_band_gap_eV": 0.7, "stable_charges": [1, 0], "further_charges_may_be_stable": true, "transition_levels": [{"charges": "+1/0", "rests_on": "a hydrogen-like model with r²SCAN's band mass", "above_valence_band_eV": 0.7, "below_conduction_band_eV": 0.0, "kind": "shallow donor"}]}}}, "agreement": "The functionals r²SCAN+rVV10, HSE06 and DD-RSH-CAM agree that this defect can turn positive (a donor level), and that it is stable at a charge of +1 and 0. A level counts here however deep it is, and needn't dope the crystal. Further charges may be stable in each. The one level that can be compared is (+1/0): r²SCAN+rVV10, HSE06 and DD-RSH-CAM make it shallow by the same hydrogen-like model, and differ by under 1% of the gap. These results aren't independent: the hybrids start from r²SCAN+rVV10's structures and spins, or from each other's, and try no other charge, and r²SCAN+rVV10 takes HSE06's band edges.", "formation_energy_from_the_elements_in_mid_gap": {"about": "The guest comes from its element at 0 K, and any atom that it replaces returns to its own, so no compound limits their chemical potentials. The Fermi level is in the middle of HSE06's gap, and each method has its own lowest charge there. The elements have r²SCAN's structures and magnetic orders in each method, but for weak moments and moves worth under 0.05 eV, and any change that r²SCAN found in a larger supercell is added in each. Unless it's noted otherwise, the r²SCAN and rev-vdW-DF2 values are VASP's, shifted by our DFT code's difference from it on single points in r²SCAN. The HSE06 value comes from the same code and supercells as its levels, with no dispersion forces. The rev-vdW-DF2 value comes from single points in VASP on r²SCAN's structures and spins, at each charge within 0.5 eV of the lowest in r²SCAN. HSE06's and rev-vdW-DF2's formation energies haven't been checked against measurements.", "r²SCAN+rVV10": {"program": "VASP, shifted towards our DFT code", "charge": 1, "energy_eV": -0.18}, "HSE06": {"program": "our DFT code", "charge": 1, "energy_eV": -0.17, "by_charge_with_fermi_level_at_valence_band_top_eV": {"+1": -0.6}}, "rev-vdW-DF2": {"program": "VASP, shifted towards our DFT code", "charge": 1, "energy_eV": -0.18}, "agreement": {"on_the_sign": "they agree", "spread_eV": 0.01, "spread_as_percent_of_the_mean_size": 6}}, "explaining_quantities": {"about": "These are for the first supercell, and the charges that came out stable, except those whose energy is only an estimate. Each functional relaxes from the last one's structure, and stops once it's predicted to gain under 8 meV more (16 in r²SCAN, after its first step), so distances may be a few hundredths of an Å off its own minimum, or still the last one's. One k-point can split bonds that should be equal, by as much as 6% for a soft centre in a narrow gap, and so a splitting of that size doesn't show a real distortion. A guest's move off its site may be false too. Orbitals are Kohn–Sham ones at the supercell's one k-point, which misses the band edges, and count from that functional's own valence-band top with no correction for the cell's charge, so they aren't transition levels. The nearest atoms needn't all be bonded.", "host_band_edges_on_r²SCAN+rVV10's_structure_with_the_mean_potentials_aligned": {"r²SCAN+rVV10": {"valence_band_top_eV": 0.0, "conduction_band_bottom_eV": 0.66}, "HSE06": {"valence_band_top_eV": -0.18, "conduction_band_bottom_eV": 0.66}}, "host_static_permittivity_in_r²SCAN_principal_values": [23.5, 102.9, 102.9], "r²SCAN+rVV10": {"moments_and_shares": "within VASP's atomic spheres", "nearest_atoms_of_the_replaced_atom_Å": {"Bi": [3.25, 3.25, 3.27, 3.27, 3.28, 3.28]}, "by_charge": {"+1": {"no_atom_moved_in_this_functional": true, "nearest_atoms_Å": {"Bi": [3.39, 3.39, 3.4, 3.4, 3.4, 3.4]}, "guest_off_its_site_Å": 0.0, "largest_move_of_a_host_atom_Å": 0.15, "the_cell's_moment_μB": 0, "highest_filled_orbital": {"eV": -0.3, "percent_on_the_guest": 0}, "lowest_empty_orbital": {"eV": 1.15, "percent_on_the_guest": 1}}}}, "HSE06": {"moments_and_shares": "Hirshfeld's and Voronoi's, in our DFT code", "nearest_atoms_of_the_replaced_atom_Å": {"Bi": [3.25, 3.25, 3.27, 3.27, 3.27, 3.27]}, "by_charge": {"+1": {"no_atom_moved_in_this_functional": true, "nearest_atoms_Å": {"Bi": [3.39, 3.39, 3.39, 3.39, 3.39, 3.39]}, "guest_off_its_site_Å": 0.0, "largest_move_of_a_host_atom_Å": 0.15, "the_cell's_moment_μB": 0, "highest_filled_orbital": {"eV": -0.28, "percent_on_the_guest": 1}, "lowest_empty_orbital": {"eV": 1.43, "percent_on_the_guest": 1}}}}, "DD-RSH-CAM": {"moments_and_shares": "Hirshfeld's and Voronoi's, in our DFT code", "nearest_atoms_of_the_replaced_atom_Å": {"Bi": [3.25, 3.25, 3.27, 3.27, 3.28, 3.28]}, "by_charge": {"+1": {"no_atom_moved_in_this_functional": true, "nearest_atoms_Å": {"Bi": [3.39, 3.39, 3.4, 3.4, 3.4, 3.4]}, "guest_off_its_site_Å": 0.0, "largest_move_of_a_host_atom_Å": 0.15, "the_cell's_moment_μB": 0, "highest_filled_orbital": {"eV": -0.31, "percent_on_the_guest": 1}, "lowest_empty_orbital": {"eV": 1.25, "percent_on_the_guest": 1}}}}}, "structure": {"host": {"relaxed_in": "r²SCAN+rVV10", "relaxed_by": "our DFT code", "cell": {"a": 4.395, "c": 31.38}, "sites": [["Bi", "6c", 0, 0, 0.3984], ["Te", "3a", 0, 0, 0], ["Te", "6c", 0, 0, 0.2137]], "starting_structure": "a measured one from the Crystallography Open Database"}, "defect_in_r²SCAN+rVV10": {"supercell_vectors_Å": [[-10.987, 3.806, 0.0], [-2.197, 6.344, -10.46], [-2.197, -8.881, -10.46]], "the_16_nearest_atoms_from_the_guest_by_charge_Å": {"+1": [["Bi", 0.02, 2.61, 2.17], ["Bi", -0.02, -2.61, -2.17], ["Bi", -2.27, -1.33, 2.15], ["Bi", -2.25, 1.32, -2.17], ["Bi", 2.27, 1.33, -2.15], ["Bi", 2.25, -1.33, 2.17], ["Te", -2.17, 3.78, 0.0], ["Te", 2.18, -3.79, 0.0], ["Te", -4.38, -0.01, 0.0], ["Te", 4.38, 0.0, 0.01], ["Te", 2.19, 3.8, 0.0], ["Te", -2.19, -3.8, 0.0], ["Te", -2.23, 1.23, 3.81], ["Te", 2.23, -1.24, -3.81], ["Te", -2.18, -1.23, -3.85], ["Te", 2.18, 1.22, 3.86]]}}}, "notes": {"on all the methods": ["Charges from +1 to −1 were calculated, in a supercell of 50 atoms whose images lie 11.6 Å apart. There, at one mean-value k-point, away from Γ, VASP relaxed 28 defect structures with PBEsol, and then, with r²SCAN+rVV10, the best at each charge that the defect held. A relaxation stops, often at its first step in the second functional, once it is predicted to gain under 4 meV more in the first or 8 meV in the second (16 after its first step), and that gain is counted. One that runs out of steps may have up to 50 meV left. The size correction (after Kumagai and Oba) uses a static permittivity of 23 to 103 by axis. Of the structures in PBEsol, 4 began from random distortions on the reported site, at a charge of +1. Where PBEsol left other forms near the best there, the lowest few were relaxed in r²SCAN+rVV10 too. That stage found no clearly lower state that is counted. Each of two sites of Te had its own search through the charges. The numbers here are for the site Te1, on which the defect costs least in r²SCAN+rVV10, to within 0.05 eV, at a charge of +1.", "At a charge of −1 the extra electrons spread widely from each of the search's usual starting structures that settled in PBEsol, whose conduction band lies too low. A DX centre isn't ruled out.", "The levels on the other site are only for information, and are from r²SCAN+rVV10's energies in the first supercell, counted from HSE06's valence-band top. On Te2 it costs 0.01 eV more in mid-gap, and has (+1/0) shallow, under 0.01 eV from the conduction-band bottom by a hydrogen-like model.", "Only the nearest neighbours are listed, so longer bonds may be left out.", "An element's sites are numbered in the order in which the structure lists them.", "Every value leaves out spin–orbit coupling, which in r²SCAN+rVV10 narrows the host's gap by 0.60 eV (88%).", "The host was relaxed with its symmetry kept. On a coarser k-mesh that both codes took, VASP's gap with the supercell's PAW files differs from our DFT code's in HSE06 by −0.060 eV (−7.1%), and in DD-RSH-CAM by −0.023 eV (−3.4%). The conduction-band bottom is set by our DFT code's gap, so depths below it from VASP's cells would change by as much against VASP's own.", "DD-RSH-CAM's share of exact exchange comes from the electronic permittivity in r²SCAN, and wasn't made self-consistent. Fitted to the screening in the random-phase approximation on r²SCAN's bands, its inverse range is 1.16 Å⁻¹.", "Spin–orbit coupling closes the host's gap in r²SCAN, or nearly does, and may invert its bands, so that gap's change may understate how far the edges move.", "The search can still miss a lower structure. In 91 settled defects of a random sample, twelve further random starting structures at each charge that they held lowered the least energy at some Fermi level by over 0.1 eV in 11, in r²SCAN's first supercell. The median of those falls was 0.4 eV (17% of the gap), and the largest 1.9 eV. Counting unstable charges too, 27 of 424 states fell by over 0.1 eV. This record's values include no such further random structures.", "To scale any error here, 0.1 eV is 12% of this crystal's gap in HSE06. The tests and other runs of ours that the methods' notes cite mostly used earlier builds of the programs."], "on r²SCAN+rVV10": ["Aligned by the mean electrostatic potential, HSE06's valence-band top lies 0.18 eV below r²SCAN+rVV10's, and its conduction-band bottom level with r²SCAN+rVV10's, whose gap is 0.66 eV with the supercell's settings. Unless it is said below, a deep level stays put while those edges move, so its depth changes by that edge's shift.", "With r²SCAN+rVV10, VASP also relaxed the states that are stable or nearly so in a larger supercell, of 95 atoms whose images lie 15.2 Å apart, and corrected them likewise. That changed their energies by −0.02 eV at +1. In that cell they and the perfect crystal were last relaxed with four k-points in place of one, which by itself changed their energies by up to 0.03 eV. The results include those changes, while the structures are the first cell's. Any other charge takes the change of the nearest one that was repeated. Counting from the valence-band top, the first cell alone gave (+1/0) shallow, under 0.01 eV from the conduction-band bottom by a hydrogen-like model.", "The level (+1/0) is shallow: no deeper state of its electron was found by a search that began in PBEsol, and a hydrogen-like model with a calculated band mass of 0.18 free-electron masses binds it by under 0.01 eV.", "At a charge of +1, it has 6 Bi at 3.40 Å, where Te had 6 Bi at 3.26 Å.", "I₂ is taken as no richer than at 1000 K and 1 bar, and all else is at 0 K.", "The chemical potentials rest on energies at 0 K in r²SCAN+rVV10, by our DFT code, of the elements, the host and any competing phases, each relaxed within its symmetry and searched for lower magnetic states in small cells. Those phases were picked from lists of known and predicted crystals by earlier calculations and learned potentials' estimates, so one may have been missed. Unmeasured cells that seem to be only the host with a little of the guest weren't counted.", "The potentials depend on a compound of which our lists have no measured structure. If it isn't really so stable, the defect would usually cost less."], "on HSE06": ["Our DFT code then relaxed the perfect cell and two of the defect's structures in HSE06, on the same lattice but without dispersion forces. The perfect cell's atoms moved by up to 0.03 Å, which gained 0.03 eV, and the defect's structures were given the same moves beforehand. The valence-band top and the gap of 0.86 eV are HSE06's by our DFT code for the crystal's own cell, whose atoms were relaxed likewise, but on a k-mesh and with its symmetry kept. That widened the gap by 0.02 eV.", "At each structure's end our DFT code searched for a lower electronic state, with the net spin free. The atoms were held in that search, so it can miss a state that is lower only once they have moved. For the states that count it found none more than 0.03 eV lower.", "With r²SCAN+rVV10, VASP also relaxed the states that are stable or nearly so in a larger supercell, of 95 atoms whose images lie 15.2 Å apart, and corrected them likewise. That changed their energies by −0.02 eV at +1. In that cell they and the perfect crystal were last relaxed with four k-points in place of one, which by itself changed their energies by up to 0.03 eV. HSE06 wasn't run in that cell, and its energies at those charges are given the same changes. Any other charge takes the change of the nearest one that was repeated.", "As the Fermi level rises through the gap, the defect's charge goes from +1 to 0. (+1/0) is shallow: no deeper state of its electron was found, and a hydrogen-like model with a calculated band mass of 0.18 free-electron masses binds it by under 0.01 eV. No negative state was found to be stable in the gap.", "Counting from the valence-band top, the study from r²SCAN+rVV10's energies, in HSE06's gap of 0.84 eV on r²SCAN's structure, has (+1/0) shallow, under 0.01 eV from the conduction-band bottom by a hydrogen-like model.", "At a charge of +1, it has 6 Bi at 3.39 Å, where Te had 6 Bi at 3.25 Å.", "In HSE06 some of the charge is in a band at a charge of 0, so that state is left out.", "The defect's own relaxation in HSE06 gained 0.00 eV at +1.", "These further numbers aren't settled. A state at a charge of 0 isn't counted, since some of the charge is in a band. If it is counted, then by HSE06's own states, at +1 and 0, (+1/0) lies 0.46 eV inside the conduction band. The energy of so spread an electron depends on the cell. At its one k-point, the perfect crystal's lowest empty level lies 0.58 eV above the conduction-band bottom, and the electron gains up to 0.07 eV by exchange with itself.", "A shallow level's depth isn't the hybrid's own, since the model takes the mass and permittivity that the study in r²SCAN used."], "on DD-RSH-CAM": ["Our DFT code then relaxed the perfect cell and two of the defect's structures in DD-RSH-CAM, on the same lattice but without dispersion forces. The perfect cell's atoms hardly moved. The valence-band top and the gap of 0.70 eV are DD-RSH-CAM's by our DFT code for the crystal's own cell, whose atoms were relaxed likewise, but on a k-mesh and with its symmetry kept. That hardly changed the gap. DD-RSH-CAM's share of exact exchange falls from 100% at short range to 4% at long range, which is the inverse of the crystal's electronic permittivity, and is half way between at 0.4 Å.", "At each structure's end our DFT code searched for a lower electronic state, with the net spin free. The atoms were held in that search, so it can miss a state that is lower only once they have moved. For the states that count it found none more than 0.03 eV lower.", "With r²SCAN+rVV10, VASP also relaxed the states that are stable or nearly so in a larger supercell, of 95 atoms whose images lie 15.2 Å apart, and corrected them likewise. That changed their energies by −0.02 eV at +1. In that cell they and the perfect crystal were last relaxed with four k-points in place of one, which by itself changed their energies by up to 0.03 eV. DD-RSH-CAM wasn't run in that cell, and its energies at those charges are given the same changes. Any other charge takes the change of the nearest one that was repeated.", "As the Fermi level rises through the gap, the defect's charge goes from +1 to 0. (+1/0) is shallow: no deeper state of its electron was found, and a hydrogen-like model with a calculated band mass of 0.18 free-electron masses binds it by under 0.01 eV. No negative state was found to be stable in the gap.", "Counting from the valence-band top, the study from r²SCAN+rVV10's energies, in HSE06's gap of 0.8 eV, has (+1/0) shallow, under 0.01 eV from the conduction-band bottom by a hydrogen-like model.", "At a charge of +1, it has 6 Bi at 3.40 Å, where Te had 6 Bi at 3.26 Å.", "In DD-RSH-CAM some of the charge is in a band at a charge of 0, so that state is left out.", "The defect's own relaxation in DD-RSH-CAM gained 0.00 eV at +1.", "These further numbers aren't settled. A state at a charge of 0 isn't counted, since some of the charge is in a band. If it is counted, then by DD-RSH-CAM's own states, at +1 and 0, (+1/0) lies 0.45 eV inside the conduction band. The energy of so spread an electron depends on the cell. At its one k-point, the perfect crystal's lowest empty level lies 0.57 eV above the conduction-band bottom, and the electron gains up to 0.07 eV by exchange with itself.", "A shallow level's depth isn't the hybrid's own, since the model takes the mass and permittivity that the study in r²SCAN used."]}, "run_times": ["HSE06 single point, with a search for lower states, in our DFT code (50 atoms): 195 s on 8 vCPUs (AMD EPYC).", "HSE06 relaxation, with a search for lower states, in our DFT code (50 atoms): 16 s on one H200.", "HSE06 band edges of the host in our DFT code, 2 runs (5 atoms): 8 to 13 s each on 16 vCPUs (AMD EPYC, Intel Xeon).", "HSE06 relaxation of the host's own cell in our DFT code (5 atoms): 56 s on 8 vCPUs (Intel Xeon).", "HSE06 relaxation, with a search for lower states, in our DFT code, 2 runs (50 atoms): 627 to 772 s each on 8 vCPUs (Intel Xeon).", "DD-RSH-CAM single point, with a search for lower states, in our DFT code (50 atoms): 228 s on 8 vCPUs (AMD EPYC).", "DD-RSH-CAM relaxation, with a search for lower states, in our DFT code, 3 runs (50 atoms): 136 to 499 s each on 8 vCPUs (AMD EPYC, Intel Xeon).", "DD-RSH-CAM band edges of the host in our DFT code (5 atoms): 8 s on 16 vCPUs (AMD EPYC).", "DD-RSH-CAM relaxation of the host's own cell in our DFT code (5 atoms): 15 s on 8 vCPUs (AMD EPYC).", "HSE06 single point of a reference in our DFT code, 2 runs (3 to 4 atoms): 17 to 22 s each on 8 vCPUs (AMD EPYC).", "r²SCAN+rVV10 single point, with a search for lower states, in our DFT code, 2 runs (50 atoms): 46 to 145 s each on 8 vCPUs (AMD EPYC, Intel Xeon).", "r²SCAN+rVV10 single point of a reference in our DFT code, 2 runs (3 to 4 atoms): 7 to 12 s each on 8 vCPUs (AMD EPYC, Intel Xeon)."]}